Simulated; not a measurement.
{"material": "amorphous Nb₀.₈Ga₀.₂O₂.₃ on Si", "family": "amorphous insulators on silicon, germanium and other cubic channels", "design": {"channel": "Si", "host": "Nb", "guest": "Ga", "share": 0.2, "nitrogen": 0}, "what": "one cell of amorphous Nb₀.₈Ga₀.₂O₂.₃", "formula": "Ga6Nb24O69", "method": "Quenched from the melt with the learned potential PET-MAD, which also gave the vibrations, and relaxed with its cell in r²SCAN (our DFT code). The gap with vibrations is from one snapshot, so its difference from the gap at rest is noisy. A gap is at Γ. It passes over one filled level for every 20 anions, and up to as many empty ones that are spread over fewer than ten atoms. Our DFT code is version 0.2.0, and VASP is version 6.6.1, in our patched build r10. PET-MAD gives forces in two ways, as the gradient of its energy and by a quicker direct prediction, which needn't agree with it. This cell was quenched with the gradient, and the glasses in the method's own check against measurements with the direct forces. The optical permittivity is from r²SCAN in VASP.", "check_against_measurements": {"summary": "This method failed its check, against internal photoemission from one group on 12 channels and photoemission from seven groups on silicon. Between channels, a change in the insulator's conduction edge over the channel's valence edge was 0.68 eV off (root mean square), where 0.5 was allowed and predicting no change gives 0.70. A change of insulator was 0.69 eV off for electrons, against 0.64, and 0.87 for holes, against 0.92. Without silica, both were about twice as far off as predicting no change. Against internal photoemission, the conduction edges of insulators other than silica lay 0.5 eV too low on silicon, on average, and 0.5 eV too high on germanium. Barriers for holes were 0.7 eV too high on average, and Al₂O₃'s and HfO₂'s on silicon 0.9 to 2.3 eV too high. Nine of the alloy channels weren't compared, SiGe among them. The channel's gap, which the barrier for electrons subtracts, is unchecked, as are the density, the permittivity and the bonds.", "properties": {}}, "caveats": ["By our own rule, a cell is partly crystallised if its cations' strongest Bragg peak is over half a perfect crystal's. Glassy ones have 0.15 to 0.4 of it, and some lie between.", "The hybrid's gaps of these glasses can miss those of real films by about 2 eV either way. Silica's is 9.9 eV against a measured 8.9 (Afanas'ev and Stesmans, 2000)."], "quench_ps": 15.0, "partly_crystallised": false, "density_g_cm3": 3.907, "optical_permittivity_zz": 3.81, "gap_ev": {"r2scan": 3.45, "hse06": 4.493, "dielectric_dependent_pbe0": 5.372, "dielectric_dependent_pbe0_with_vibrations": 5.085}, "cations": {"Ga": {"anions_around": 4.0, "median_bond_angstrom": 1.829}, "Nb": {"anions_around": 5.375, "median_bond_angstrom": 1.937}}, "largest_force_left_ev_angstrom": 0.053, "structure_from_learned_potential": {"lattice_angstrom": [[11.713, 0.0, 0.0], [0.0, 11.713, 0.0], [0.0, 0.0, 11.713]], "sites_fractional": [["O", 0.0493, 0.1549, 0.4391], ["O", 0.4582, 0.9409, 0.3471], ["O", 0.1314, 0.2773, 0.9067], ["Ga", 0.8243, 0.2902, 0.797], ["Ga", 0.8362, 0.22, 0.1516], ["O", 0.0741, 0.6523, 0.2678], ["Nb", 0.7823, 0.4204, 0.3548], ["Nb", 0.6236, 0.7814, 0.6504], ["O", 0.3466, 0.3275, 0.3045], ["O", 0.9476, 0.7243, 0.9611], ["Nb", 0.5142, 0.8999, 0.2106], ["O", 0.3954, 0.0786, 0.5458], ["O", 0.9116, 0.3595, 0.9042], ["Nb", 0.9866, 0.2805, 0.5331], ["O", 0.8377, 0.5365, 0.6819], ["O", 0.1821, 0.4039, 0.1134], ["O", 0.0031, 0.9395, 0.2997], ["O", 0.8827, 0.751, 0.2007], ["O", 0.6012, 0.1399, 0.6716], ["O", 0.6019, 0.4436, 0.3217], ["Nb", 0.5737, 0.6201, 0.3473], ["Nb", 0.0647, 0.9971, 0.4298], ["O", 0.5403, 0.2291, 0.4334], ["O", 0.6112, 0.6221, 0.6945], ["O", 0.442, 0.435, 0.1438], ["O", 0.709, 0.9557, 0.6201], ["O", 0.2158, 0.9551, 0.4441], ["O", 0.8645, 0.2968, 0.4302], ["Nb", 0.3843, 0.4279, 0.7019], ["O", 0.2926, 0.6121, 0.1561], ["Nb", 0.4938, 0.2039, 0.5897], ["O", 0.2857, 0.8937, 0.6663], ["Ga", 0.8252, 0.899, 0.5346], ["O", 0.9724, 0.9439, 0.5488], ["Ga", 0.8407, 0.7131, 0.3506], ["Nb", 0.5033, 0.3138, 0.2997], ["Nb", 0.2044, 0.2364, 0.769], ["O", 0.841, 0.0955, 0.2459], ["O", 0.367, 0.2493, 0.7018], ["Nb", 0.0028, 0.6671, 0.1216], ["O", 0.427, 0.6195, 0.9853], ["O", 0.9303, 0.4834, 0.3282], ["Nb", 0.5775, 0.1517, 0.0274], ["Nb", 0.5066, 0.4585, 0.9927], ["Nb", 0.2884, 0.463, 0.2081], ["Nb", 0.3057, 0.6163, 0.4683], ["O", 0.7995, 0.138, 0.8003], ["O", 0.0881, 0.5229, 0.9014], ["O", 0.2399, 0.0784, 0.8162], ["O", 0.7135, 0.4402, 0.5106], ["O", 0.6842, 0.9204, 0.1939], ["O", 0.1508, 0.6357, 0.5113], ["O", 0.3916, 0.8183, 0.1342], ["O", 0.9061, 0.9455, 0.0711], ["O", 0.6454, 0.4962, 0.0119], ["O", 0.4177, 0.56, 0.3572], ["Nb", 0.8417, 0.9421, 0.2157], ["Ga", 0.9333, 0.8813, 0.932], ["O", 0.7314, 0.1777, 0.0423], ["O", 0.7435, 0.5934, 0.3313], ["Nb", 0.3636, 0.9224, 0.5236], ["O", 0.2412, 0.7153, 0.8526], ["O", 0.1423, 0.7167, 0.0448], ["O", 0.2139, 0.5039, 0.3575], ["O", 0.5519, 0.2215, 0.1881], ["O", 0.4591, 0.4679, 0.8291], ["O", 0.8011, 0.8619, 0.3837], ["O", 0.3622, 0.5585, 0.6056], ["O", 0.5026, 0.026, 0.1065], ["O", 0.5644, 0.735, 0.2437], ["O", 0.9395, 0.6628, 0.4667], ["O", 0.7909, 0.7609, 0.6102], ["O", 0.6082, 0.8474, 0.7852], ["O", 0.5126, 0.3745, 0.6112], ["O", 0.6935, 0.3715, 0.7715], ["O", 0.1076, 0.2118, 0.654], ["O", 0.5943, 0.06, 0.8919], ["Nb", 0.6919, 0.483, 0.6608], ["Nb", 0.7055, 0.0149, 0.781], ["O", 0.4995, 0.8622, 0.5826], ["O", 0.8172, 0.9189, 0.8395], ["O", 0.2315, 0.4014, 0.7432], ["O", 0.0796, 0.8881, 0.863], ["Nb", 0.3188, 0.7224, 0.0287], ["O", 0.5895, 0.6878, 0.4818], ["Nb", 0.2339, 0.9171, 0.8221], ["Nb", 0.0872, 0.6723, 0.8653], ["O", 0.3256, 0.8848, 0.9411], ["Ga", 0.9112, 0.6601, 0.624], ["O", 0.0548, 0.4189, 0.5059], ["O", 0.0247, 0.6926, 0.7209], ["O", 0.7664, 0.3373, 0.225], ["O", 0.5093, 0.2866, 0.9723], ["Nb", 0.0593, 0.5547, 0.3992], ["O", 0.9723, 0.5196, 0.0919], ["O", 0.8982, 0.2948, 0.6591], ["O", 0.3413, 0.7649, 0.4533], ["Nb", 0.0333, 0.3758, 0.0008], ["O", 0.9752, 0.2729, 0.1052]]}, "structure_after_r2scan": {"lattice_angstrom": [[11.895, -0.055, 0.032], [-0.055, 11.565, 0.079], [0.032, 0.079, 11.594]], "sites_fractional": [["O", 0.0483, 0.1552, 0.4372], ["O", 0.4597, 0.9412, 0.3485], ["O", 0.1282, 0.2728, 0.9072], ["Ga", 0.8258, 0.2894, 0.7993], ["Ga", 0.8353, 0.2215, 0.1532], ["O", 0.0795, 0.6581, 0.2682], ["Nb", 0.7823, 0.4225, 0.3559], ["Nb", 0.6208, 0.7802, 0.6483], ["O", 0.3453, 0.321, 0.3056], ["O", 0.9497, 0.7227, 0.9621], ["Nb", 0.5143, 0.8986, 0.2101], ["O", 0.3985, 0.0788, 0.5435], ["O", 0.913, 0.3588, 0.906], ["Nb", 0.986, 0.2801, 0.5325], ["O", 0.8321, 0.5346, 0.6826], ["O", 0.183, 0.3955, 0.1133], ["O", 0.0016, 0.9417, 0.2971], ["O", 0.8851, 0.7496, 0.2017], ["O", 0.599, 0.1375, 0.675], ["O", 0.6036, 0.444, 0.3186], ["Nb", 0.5725, 0.6179, 0.3472], ["Nb", 0.0647, 0.996, 0.4275], ["O", 0.5407, 0.2356, 0.4355], ["O", 0.6103, 0.6194, 0.6961], ["O", 0.4406, 0.435, 0.1465], ["O", 0.7074, 0.9574, 0.6155], ["O", 0.2151, 0.9569, 0.4441], ["O", 0.8662, 0.2986, 0.4286], ["Nb", 0.3876, 0.4305, 0.7046], ["O", 0.2892, 0.6072, 0.1539], ["Nb", 0.4949, 0.2047, 0.5922], ["O", 0.2852, 0.8918, 0.663], ["Ga", 0.8247, 0.9003, 0.5337], ["O", 0.9709, 0.9437, 0.5477], ["Ga", 0.8423, 0.7121, 0.353], ["Nb", 0.5013, 0.3163, 0.2972], ["Nb", 0.2036, 0.2367, 0.769], ["O", 0.8364, 0.0946, 0.2485], ["O", 0.3654, 0.252, 0.6969], ["Nb", 0.0038, 0.6672, 0.122], ["O", 0.4275, 0.624, 0.9877], ["O", 0.9272, 0.4935, 0.3327], ["Nb", 0.5814, 0.1534, 0.0266], ["Nb", 0.5085, 0.4624, 0.9954], ["Nb", 0.2854, 0.4562, 0.2093], ["Nb", 0.3054, 0.6148, 0.4642], ["O", 0.8012, 0.1349, 0.7976], ["O", 0.0892, 0.5223, 0.9038], ["O", 0.24, 0.0774, 0.8122], ["O", 0.7115, 0.4368, 0.511], ["O", 0.6833, 0.9182, 0.1919], ["O", 0.1531, 0.6374, 0.5118], ["O", 0.3893, 0.8194, 0.1369], ["O", 0.9019, 0.946, 0.0667], ["O", 0.6447, 0.5014, 0.0166], ["O", 0.4187, 0.5521, 0.3595], ["Nb", 0.8386, 0.9409, 0.2138], ["Ga", 0.9341, 0.8812, 0.9278], ["O", 0.7326, 0.1833, 0.0414], ["O", 0.7409, 0.5964, 0.3338], ["Nb", 0.3638, 0.9225, 0.5173], ["O", 0.2412, 0.716, 0.8488], ["O", 0.143, 0.7194, 0.0439], ["O", 0.2123, 0.5031, 0.3574], ["O", 0.5539, 0.2218, 0.1896], ["O", 0.4626, 0.4732, 0.8309], ["O", 0.8009, 0.8622, 0.382], ["O", 0.3619, 0.5598, 0.6045], ["O", 0.5038, 0.0264, 0.1064], ["O", 0.5621, 0.7316, 0.2381], ["O", 0.9425, 0.6689, 0.4696], ["O", 0.7872, 0.7599, 0.6092], ["O", 0.6086, 0.8465, 0.7847], ["O", 0.5183, 0.3774, 0.6188], ["O", 0.6938, 0.3669, 0.7782], ["O", 0.1087, 0.2163, 0.6526], ["O", 0.6001, 0.0584, 0.894], ["Nb", 0.6882, 0.4786, 0.6633], ["Nb", 0.7066, 0.0113, 0.7796], ["O", 0.4944, 0.8588, 0.5836], ["O", 0.8188, 0.9127, 0.8334], ["O", 0.2379, 0.4035, 0.7516], ["O", 0.0809, 0.8849, 0.8611], ["Nb", 0.3177, 0.7244, 0.0288], ["O", 0.5875, 0.6878, 0.4817], ["Nb", 0.2345, 0.9144, 0.8186], ["Nb", 0.0885, 0.6737, 0.8649], ["O", 0.3259, 0.8862, 0.9398], ["Ga", 0.9065, 0.6606, 0.6273], ["O", 0.0539, 0.4203, 0.5043], ["O", 0.021, 0.6911, 0.7219], ["O", 0.7681, 0.3417, 0.2235], ["O", 0.5125, 0.2889, 0.9723], ["Nb", 0.0598, 0.5604, 0.4007], ["O", 0.978, 0.5165, 0.0977], ["O", 0.8998, 0.2972, 0.6601], ["O", 0.3397, 0.7648, 0.4426], ["Nb", 0.0342, 0.3731, 0.0017], ["O", 0.9755, 0.2697, 0.1094]]}, "run_times": ["r²SCAN and HSE06 on the channel's crystal in our DFT code (8 atoms): 26 s on 16 vCPUs (Intel Xeon).", "melt and quench of the insulator on the channel with PET-MAD, 10 runs (216 atoms): 612 to 1,655 s each on 16 vCPUs (AMD EPYC, Intel Xeon).", "r²SCAN relaxation of the stack in our DFT code, 10 runs (216 atoms): 164 to 648 s each on 16 vCPUs (AMD EPYC, Intel Xeon).", "melt, quench and vibrations of the glass with PET-MAD, on its energy's gradient, 6 runs (99 atoms): 2,576 to 3,995 s each on 4 vCPUs (AMD EPYC).", "r²SCAN relaxation of the glass in our DFT code, 6 runs (99 atoms): 211 to 701 s each on 16 vCPUs (AMD EPYC, Intel Xeon).", "levels of the glass in our DFT code, once with HSE06 and twice with dielectric-dependent PBE0, 6 runs (99 atoms): 217 to 633 s each on 16 vCPUs (AMD EPYC, Intel Xeon)."]}